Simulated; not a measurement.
{"formula": "VSb2O5", "space_group": "Pnma", "property": "pair of antisites", "of": {"defect": "Sb and V on each other's sites", "charge": 0}, "method": {"name": "r²SCAN+U (U = 1 eV on V) supercell, relaxed in a fixed cell", "program": "dft", "known_error": "It wasn't checked against measurement; in our tests larger cells changed it by up to 0.52 eV, and may change it by more where the two atoms aren't neighbours or leave their sites."}, "notes": ["Two nearby atoms of unlike elements, from among Sb and V, were exchanged in an antiferromagnetic supercell of 128 atoms that repeats every 11.0 Å, and all atoms were relaxed in the fixed cell.", "Only the neutral defect was calculated, though in a crystal with a gap a charged one may cost less.", "The values leave out spin–orbit coupling.", "The remaining notes are on the crystal's structure and ground state.", "r²SCAN+U can choose the wrong magnetic order, or give one to a crystal that really has none.", "A U can give moments to a compound with one d electron that really has none, as it does the metal SrVO₃, and VO₂, whose ions really pair."], "caution": "Some of these results are doubtful; see the notes after them.", "values": {"energy_to_exchange_two_nearby_atoms_eV": 3.58}, "structure": {"cell": {"a": 5.511, "b": 17.935, "c": 4.875}, "sites": [["V", "4c", 0.1723, 0.25, 0.1208], ["Sb", "8d", 0.1777, 0.5891, 0.9678], ["O", "4c", 0.1586, 0.25, 0.7936], ["O", "8d", 0.0763, 0.6787, 0.7426], ["O", "8d", 0.1342, 0.0439, 0.1604]], "relaxed_in": "r²SCAN+U (U = 1 eV on V)", "starting_structure": "a measured one from the Crystallography Open Database"}, "ground_state": {"method": "r²SCAN+U", "program": "dft", "energy_above_hull_meV_per_atom": 15, "magnetic_order": "antiferromagnetic"}, "notes_on_the_results": {"notes": ["The cheapest pair is Sb–V (3.50 Å), whose exchange takes 3.58 eV.", "The mean distance to the atoms that were nearest to each site goes from 2.01 to 2.03 Å with V on Sb's site (3 O) and from 1.60 to 1.83 Å with Sb on V's site (1 O). The distances that shorten by 0.4 Å or more, to under 3.6 Å, are 1 O–V from 3.28 to 2.70 Å and 1 O–O from 3.31 to 2.88 Å.", "The exchanged atoms' moments: V +2.1 μB, against +0.7 on its own site. Each is counted in a sphere whose size follows the atom's shortest bond, so part of a change can come from that. It has a net moment of 2.00 μB. The crystal's gap in r²SCAN+U is 2.38 eV, and the swap leaves 3.0 electrons in it, about 0.7 eV above the valence band. Its empty levels lie down to about 0.2 eV under the conduction band.", "With a U, electrons can settle in several states. Those beside the swap weren't fully searched, and no start moved an electron between atoms, so a lower state may have been missed.", "A learned potential (PET-OMat) finds the crystal itself ready to distort, which may be its own error, so DFT started from the undistorted crystal. Other minima weren't looked for, and one may be lower. Also relaxed: another Sb–V (3.50 Å), at the same energy; Sb–V (3.45 Å), 0.02 eV higher; another Sb–V (3.45 Å), 0.02 eV higher."]}, "run_times": {"this_property": ["The learned potential PET-OMat, relaxations of a supercell with an antisite pair (128 atoms, 4 defect positions): 3.4 min on 16 vCPUs (AMD EPYC).", "r²SCAN+U relaxation in a fixed cell, 5 runs (128 atoms, 3 k-points, spin-polarised): from 2.1 min (6 steps) to 4.0 min (10 steps) on 16 vCPUs (AMD EPYC), summing to 16 min.", "r²SCAN+U single point, 10 runs (spin-polarised): from 16 s (64 atoms, 6 k-points) to 5.6 min (128 atoms, 15 k-points) on 16 vCPUs (AMD EPYC), summing to 26 min.", "Together these used 12 vCPU-hours.", "Its runs, timed or not, include those on the perfect crystal."]}}